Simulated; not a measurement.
{"formula": "NaCu3Te2", "space_group": "R-3m", "property": "spin–orbit splittings at the band edges", "method": {"name": "r²SCAN with spin–orbit coupling", "program": "dft", "known_error": "In our tests on 11 semiconductors with no atom heavier than tellurium, r²SCAN's split-off energies were typically 5% under the measured ones (in Carrier and Wei, arXiv:cond-mat/0403409), while its gaps are usually too narrow, and its spin splittings have had only one test against measurement (Sakano et al., arXiv:1205.3005)."}, "notes": ["The bands, and so the gap, were made self-consistent with spin–orbit coupling, with no atom moved.", "The crystal has an inversion, which with time reversal keeps every level twofold, so no band's spins are split.", "The remaining notes are on the crystal's structure and ground state.", "r²SCAN puts Cu's and Ag's filled d levels too high, so such a compound's gap is typically 0.6 to 1.1 eV too narrow, and can close.", "With spin–orbit coupling a gap in r²SCAN is usually too narrow, so it needn't be nearer the real one than the gap without."], "values": {"r²SCAN_gap_without_the_coupling_eV": 0.62, "r²SCAN_gap_with_the_coupling_eV": 0.4, "valence_top_at": "Γ", "conduction_bottom_at": "Γ", "valence_spin_splitting_meV": 0, "valence_spin_splitting_coefficient_α_eV_Å": 0, "conduction_spin_splitting_meV": 0, "conduction_spin_splitting_coefficient_α_eV_Å": 0}, "structure": {"cell": {"a": 4.246, "c": 23.777}, "sites": [["Na", "3a", 0, 0, 0], ["Cu", "3b", 0, 0, 0.5], ["Cu", "6c", 0, 0, 0.1338], ["Te", "6c", 0, 0, 0.2458]], "relaxed_in": "r²SCAN", "starting_structure": "a calculated one from the Materials Project"}, "ground_state": {"method": "r²SCAN", "program": "dft", "energy_above_hull_meV_per_atom": 59, "magnetic_order": "none"}, "notes_on_the_results": {"notes": ["Without the coupling, neither edge is a threefold level that lies clear of the other bands, so no split-off energy is given.", "The remaining notes are on the crystal's structure and ground state.", "The crystal's relaxation began in space group R3m with 6 atoms in the primitive cell, and ended within 0.03 Å of the higher symmetry of space group R-3m.", "Another structure of this formula, one from Alexandria in space group C2/m, lies 24 meV per atom below the crystal."]}, "run_times": {"this_property": ["r²SCAN+SOC single point with band energies (6 atoms, 196 k-points, with a search for the band edges over many further k-points): 13 s on 16 vCPUs (AMD EPYC)."]}}